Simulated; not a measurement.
{"formula": "La2Mo2O7", "space_group": "Pnnm", "property": "magnetic ground state among collinear orders", "method": {"name": "r²SCAN", "program": "dft", "known_error": "On oxides and halides that come out as metals without a U in our tests, it told rightly whether a magnet has a net moment or is an antiferromagnet in 25 of 44, and gave moments to 32 of 38 that have no magnetic order."}, "notes": ["The moments are spins alone, and a site's is that within a sphere whose radius is about 0.4 of its atom's shortest bond.", "Without a U, r²SCAN can turn an insulating oxide or halide with moments into a metal.", "r²SCAN can give a metal moments that are too large, or that the real one lacks, and can choose the wrong order."], "caution": "Some of these results are doubtful; see the notes after them.", "values": {"magnetic_order": "antiferromagnetic", "kind_of_order_is_decided_in_this_method": true, "net_moment_μB_per_formula_unit": 0.0, "site_moments_μB": {"Mo": [0.25, -0.25]}, "list_of_orders": [{"order": "the ground state's order (spins opposed in all of the Mo–Mo pairs at 2.45 Å, all at 4.02 Å, none at 6.13 Å and all at 6.48 Å)", "energy_meV_per_magnetic_atom": -3.7}, {"order": "spins opposed in all of the Mo–Mo pairs at 2.45 Å, all at 4.02 Å, all at 6.13 Å and none at 6.48 Å", "energy_meV_per_magnetic_atom": -3.4}, {"order": "spins opposed in all of the Mo–Mo pairs at 2.45 Å and all at 4.02 Å (0.2 μB on only half of the Mo)", "energy_meV_per_magnetic_atom": -1.6}, {"order": "no moments", "energy_meV_per_magnetic_atom": 0}]}, "structure": {"cell": {"a": 6.026, "b": 12.251, "c": 3.891}, "sites": [["La", "4g", 0.4087, 0.3425, 0], ["Mo", "4g", 0.3188, 0.0472, 0], ["O", "2a", 0, 0, 0], ["O", "4g", 0.1599, 0.1982, 0], ["O", "4g", 0.2051, 0.5482, 0], ["O", "4g", 0.3755, 0.8823, 0]], "relaxed_in": "r²SCAN", "starting_structure": "a measured one from the Crystallography Open Database"}, "ground_state": {"method": "r²SCAN", "program": "dft", "energy_above_hull_meV_per_atom": 9}, "notes_on_the_results": {"notes": ["By their coarse meshes of k-points, the list's energies can be several meV off.", "Learned potentials relaxed some other structures of this formula and put them higher, and DFT didn't calculate them, so one may still be lower.", "Spins are opposed in all of the Mo–Mo pairs at 2.47 Å. The spins form alternating (110) layers, 2.0 to 3.4 Å apart. The pairs that O bridges at over 140° are Mo–O–Mo at 3.89 Å (172°), all parallel; and Mo–O–Mo at 4.01 Å (180°), all opposed.", "This is the lowest state found from 12 collinear starts. The list's distances and energies, per Mo, are from rougher runs with fewer k-points, on the structure relaxed from parallel spins. With the two compared states relaxed and with the full k-points, this state lies 5.6 meV per Mo below the state without moments."]}}